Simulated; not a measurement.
{"formula": "PaRu2Au", "space_group": "P4/mmm", "property": "magnetic ground state among collinear orders", "method": {"name": "r²SCAN", "program": "dft", "known_error": "On metals with no moment on V to Ni or in an f shell in our tests, it told rightly whether a magnet has a net moment or is an antiferromagnet in 4 of 7, gave moments to 7 of 18 that have no magnetic order, and made weak magnets' moments several times too large. Its competing phases and elements may have used any of our builds. Put on one zero, their energies agreed within 0.13 meV per atom in nine of ten, but about one magnetic run in fifty ended in another state."}, "notes": ["The moments are spins alone, and a site's is that within a sphere whose radius is about 0.4 of its atom's shortest bond.", "The values with spin–orbit coupling rest on a further run, with no atom moved and the spins started along c. All the others leave it out.", "The polarisation is averaged over about 0.1 eV.", "Few compounds of Pa have been made, so a missing competing phase is likelier than usual.", "DFT can miss strong correlation in the 5f bands of protactinium, so the real states at the Fermi level may be quite different.", "The magnetic orders were compared without spin–orbit coupling, which is strong on Ru, and can change which is lowest."], "caution": "Some of these results are doubtful; see the notes after them.", "values": {"magnetic_order": "ferromagnetic", "kind_of_order_is_decided_in_this_method": true, "net_moment_μB_per_formula_unit": 0.51, "magnetisation_T": 0.087, "site_moments_μB": {"Pa": -0.09, "Ru": 0.3, "Au": 0.04}, "spin_polarisation_at_fermi_level_percent": 19, "with_spin_orbit": {"sizes_of_spin_moments_μB": {"Ru": 0.28}, "net_spin_moment_μB_per_formula_unit": 0.48}, "without_it_on_the_same_k_points": {"sizes_of_spin_moments_μB": {"Ru": 0.31}, "net_spin_moment_μB_per_formula_unit": 0.52}, "list_of_orders": [{"order": "parallel spins", "energy_meV_per_magnetic_atom": 0}, {"order": "no moments", "energy_meV_per_magnetic_atom": 5.6}]}, "structure": {"cell": {"a": 4.245, "c": 3.802}, "sites": [["Pa", "1a", 0, 0, 0], ["Ru", "2e", 0, 0.5, 0.5], ["Au", "1c", 0.5, 0.5, 0]], "relaxed_in": "r²SCAN", "starting_structure": "a calculated one from the Open Quantum Materials Database"}, "ground_state": {"method": "r²SCAN", "program": "dft", "energy_above_hull_meV_per_atom": 0}, "notes_on_the_results": {"notes": ["By their coarse meshes of k-points, the list's energies can be several meV off.", "DFT often gives a metal weak moments that the real one lacks, so this one's may not be real.", "This is the lowest state found from seven collinear starts. The list's distances and energies, per Ru, are from rougher runs with fewer k-points, on the structure relaxed from parallel spins. With the two compared states relaxed and with the full k-points, the best other state lies 4.8 meV per Ru higher."]}}